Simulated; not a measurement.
{"formula": "TiV4Ru5", "space_group": "P4/mmm", "property": "magnetic ground state among collinear orders", "method": {"name": "r²SCAN", "program": "dft", "known_error": "On metals of V to Ni other than oxides and halides in our tests, it told rightly whether a magnet has a net moment or is an antiferromagnet in 82 of 96, made strong magnets' net moments 14% too large on average, and gave moments to 13 of 22 that have no magnetic order. Its competing phases and elements may have used any of our builds. Put on one zero, their energies agreed within 0.13 meV per atom in nine of ten, but about one magnetic run in fifty ended in another state."}, "notes": ["The moments are spins alone, and a site's is that within a sphere whose radius is about 0.4 of its atom's shortest bond.", "A label such as V1 counts that element's sites, in the structure's order.", "The polarisation is averaged over about 0.1 eV.", "Moments that are too large can reverse the polarisation's sign, as they do in iron.", "In our tests r²SCAN made most magnetic metals' net moments too large, a few by over half. A weak moment can be several times too large, and even a large one may not be real."], "caution": "Some of these results are doubtful; see the notes after them.", "structure": {"cell": {"a": 3.01, "c": 15.045}, "sites": [["Ti", "1a", 0, 0, 0], ["V", "2g", 0, 0, 0.2027], ["V", "2g", 0, 0, 0.4012], ["Ru", "1d", 0.5, 0.5, 0.5], ["Ru", "2h", 0.5, 0.5, 0.1023], ["Ru", "2h", 0.5, 0.5, 0.3018]], "relaxed_in": "r²SCAN", "starting_structure": "a calculated one from the Alexandria database"}, "values": {"magnetic_order": "ferromagnetic", "kind_of_order_is_decided_in_this_method": false, "net_moment_μB_per_formula_unit": 3.16, "magnetisation_T": 0.27, "site_moments_μB": {"Ti": 0.08, "V1": 0.81, "V2": 0.98, "Ru1": -0.25, "Ru2": -0.12, "Ru3": -0.18}, "spin_polarisation_at_fermi_level_percent": 70, "list_of_orders": [{"order": "parallel spins", "energy_meV_per_magnetic_atom": 0}, {"order": "spins opposed in none of the V2–V2 pairs at 2.97 Å, none of the V1–V1 pairs at 3.01 Å and all at 6.10 Å", "energy_meV_per_magnetic_atom": 3.4}, {"order": "spins opposed in none of the V2–V2 pairs at 2.97 Å, half of the V1–V1 pairs at 3.01 Å and none at 6.10 Å (0.7 μB on V)", "energy_meV_per_magnetic_atom": 35}, {"order": "spins opposed in all of the V2–V2 pairs at 2.97 Å, none of the V1–V1 pairs at 3.01 Å and none at 6.10 Å", "energy_meV_per_magnetic_atom": 37}]}, "ground_state": {"method": "r²SCAN", "program": "dft", "energy_above_hull_meV_per_atom": 27}, "notes_on_the_results": {"notes": ["By their coarse meshes of k-points, the list's energies can be several meV off.", "The magnetic order is undecided, since the lowest states are too close to rank with confidence. One of them has opposed spins and no net moment, and the values are for another.", "This is the lowest state found from 27 collinear starts. The list's distances and energies, per V, are from rougher runs with fewer k-points, on the structure relaxed from parallel spins. With the full k-points, and relaxed only where that promised a gain, the best other state lies 2.5 meV per V higher. The list leaves out further states, from +35 up."]}}